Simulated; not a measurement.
{"formula": "La2Zn2Al", "space_group": "Cmmm", "property": "orbital make-up of the electronic states", "method": {"name": "r²SCAN, with Löwdin's projections of the states", "program": "our DFT code", "known_error": "In our tests on 61 crystals, our DFT code and VASP agreed within 0.05 eV on a centre and 1 point on a share nine times in ten, but another choice of orbitals often changes a share by 10 to 60% of itself, and typically moves a centre by 0.1 eV, or by 0.3 for an early metal's d and 0.7 for a metal's p."}, "notes": ["Our DFT code projects the states on free atoms' orbitals, made orthogonal by Löwdin's method, and our own script averages over energy, so counts and shares are approximate.", "A shell's centre is the mean energy of the middle 80% of its filled states, over all its element's atoms, and its marks are the means around their 10% and 90% points. Its count includes its share of the bonds, so a formally empty shell has one too.", "In our tests against measurement (in arXiv:1505.05245 and arXiv:2007.11150), r²SCAN put the d states of Zn and Cd 1.6 to 3.2 eV too high.", "Energies are from the Fermi level, and states are counted down to −12 eV, or −17 for La 5d, Zn 3d and Al 3p. A shell may have gaps between its marks, so its centre is a mean and needn't be a level. Weight in a distant band can pull a mark far out, and the centre too.", "Densities of states are of both spins, and are converged to about 5%, except beside narrow peaks and in dips. Those at the Fermi level are averaged over about 0.1 eV, so beside a steep edge they take in its tail.", "The rest of the states lies in shells that aren't named, such as most elements' outer s, or in no orbital, as between the atoms. Most metals' empty p shells aren't projected on, so their neighbours' counts and shares take in part of that weight.", "The d shell of La is wide enough to take in part of the neighbours' states, so its weight in the filled states and at the Fermi level can be too high.", "The f shell of La is empty in the free atom, so its count is mixed in from other states, and its weight in the filled states and at the Fermi level depends much on the projection."], "structure": {"cell": {"a": 4.559, "b": 13.854, "c": 3.87}, "sites": [["La", "4i", 0, 0.1163, 0], ["Zn", "4j", 0, 0.3, 0.5], ["Al", "2c", 0.5, 0, 0.5]], "relaxed_in": "r²SCAN", "starting_structure": "a guess, made by putting other elements into a known structure and scaling its cell"}, "values": {"filled_shells": {"La 5d": {"electrons_per_atom": 2.6, "centre_eV": -1.73, "lower_mark_eV": -5.1, "upper_mark_eV": -0.2}, "La 4f": {"electrons_per_atom": 0.2, "centre_eV": -1.01, "lower_mark_eV": -3.9, "upper_mark_eV": -0.1}, "Zn 3d": {"electrons_per_atom": 9.9, "centre_eV": -7.26, "lower_mark_eV": -7.5, "upper_mark_eV": -7.0}, "Al 3p": {"electrons_per_atom": 2.3, "centre_eV": -1.45, "lower_mark_eV": -4.2, "upper_mark_eV": -0.3}}, "states_at_the_fermi_level_per_eV_per_atom": 0.94, "mean_states_per_eV_per_atom_in_ranges_from_the_fermi_level": {"−1.5 to 0 eV": 0.75, "−0.3 to 0 eV": 0.88, "0 to 0.3 eV": 0.83, "0 to 1.5 eV": 0.66}, "shares_at_the_fermi_level_percent": {"La 5d": 62, "Al 3p": 13, "La 4f": 6, "Zn 3d": 1, "the rest": 18}, "states_at_the_fermi_level_per_eV_per_atom_of_its_element": {"La 5d": 1.45, "La 4f": 0.14, "Zn 3d": 0.016, "Al 3p": 0.62}}, "ground_state": {"method": "r²SCAN", "program": "our DFT code", "energy_above_hull_meV_per_atom": 47, "magnetic_order": "none"}, "notes_on_the_results": {"notes": ["Within 1.5 eV of the Fermi level the density of states, per eV and atom and averaged over about 0.1 eV, is highest (1.16) at the upper end of that range. Within 1.5 eV of the Fermi level it is lowest (0.46) at +0.90 eV.", "The remaining notes are on the crystal's structure and ground state.", "Another structure of this formula, one from Alexandria in space group C2/m, lies 19 meV per atom below the crystal."]}, "run_times": {"this_property": ["Our DFT code, r²SCAN single point with density of states (5 atoms, 576 k-points, 3,825-point k-mesh for the density of states): 20 s on 16 vCPUs (Intel Xeon)."]}}